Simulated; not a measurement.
{"formula": "LaGd(PO4)2", "space_group": "I-4m2", "property": "band gap", "method": {"name": "HSE06, without phonons or spin–orbit coupling", "program": "dft", "known_error": "In our tests on 19 crystals other than halides to which it gave over 6 eV, HSE06 missed the measured gap, mostly an edge of absorption, by 0.65 eV on average, and was usually too narrow."}, "notes": ["The least direct gap is taken within one spin.", "HSE06 with spin–orbit coupling isn't set up here for magnets.", "Coordinates of k are in the reciprocal axes of the conventional cell.", "The remaining notes are on the crystal's structure and ground state.", "r²SCAN can choose the wrong magnetic order, or give one to a crystal that really has none."], "caution": "The crystal's structure or ground state is in some doubt; see the notes after the results.", "values": {"band_gap_eV": 7.29, "gap_type": "indirect", "valence_top_at": "Γ", "conduction_bottom_at": "zone-boundary point k = (0.5, 0.5, 0)", "least_direct_gap_eV": 7.4, "least_direct_gap_at": "Γ", "band_gap_with_spin_orbit_eV": null}, "structure": {"cell": {"a": 7.117, "c": 6.211}, "sites": [["La", "2a", 0, 0, 0], ["Gd", "2c", 0, 0.5, 0.25], ["P", "2b", 0, 0, 0.5], ["P", "2d", 0, 0.5, 0.75], ["O", "8i", 0.1737, 0, 0.6498], ["O", "8i", 0.3317, 0, 0.0938]], "relaxed_in": "r²SCAN", "starting_structure": "a guess, made by putting other elements into another crystal's structure, and relaxing or resizing it with learned potentials"}, "ground_state": {"method": "r²SCAN", "program": "dft", "energy_above_hull_meV_per_atom": 35, "band_gap_eV": 4.62, "magnetic_order": "ferromagnetic", "kind_of_order_is_decided_in_this_method": false}, "notes_on_the_results": {"notes": ["Both edges belong to the majority spin.", "The remaining notes are on the crystal's structure and ground state.", "The magnetic order is undecided, since the lowest states are too close to rank with confidence."]}, "run_times": {"this_property": ["HSE06 single point with band energies (12 atoms, 32 k-points, bands at 4 k-points, spin-polarised): 14 s on 16 vCPUs (AMD EPYC)."]}}